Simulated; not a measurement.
{"material": "Pt(111) on ThO₂(110) (fluorite structure)", "family": "metal films on oxides and halides", "design": {"metal": "Pt(111)", "substrate": "ThO2(110)"}, "interface": "Pt(111) on ThO₂(110) (fluorite structure)", "metal_structure": "fcc", "model": "A clean film on a clean face, at 0 K. It is strained to a common cell with at least six of its atoms to a layer, and never to a smaller one or a multiple of that, even where the two lattices match, so it usually meets the face at many different sites. The work of adhesion is the work to part them, or twice the metal's surface energy if that is less. The contact angle follows from it by the Young–Dupré equation.", "method": "r²SCAN+rVV10 with PAW at 450 eV, in the DFT code. The learned potential PET-MAD searched for the face's reconstruction and the film's placing, and DFT relaxed the lowest that it found, with the ceramic's lower half held and the film's outer layers rigid. There is no dipole correction. Each material's crystal and surface energy, and an insulator's band edges, were calculated once beforehand, and aren't among this design's timed runs.", "check_against_measurements": {"summary": "The work of adhesion was compared with published wetting, mostly read at second hand (Harding 1970, Ogino 1973, Li 1992, Gladkikh 2015, and others). Nearly all is of liquid drops, whose works were divided by 0.78, the median ratio of the liquids' measured tensions to the calculated surface energies. On 46 pairs, changes were 0.73 J/m² off, against 0.84 for predicting none, but changes of substrate alone were no better than predicting none, and Fe, Co and Ni on silica came out about 1 J/m² too low. So the least change is supported only for a change of metal. A single contact angle, fitted to all pairs, does better, at 0.60. Pairs that reacted in the laboratory were left out, though some are allowed here, such as Ti on MgO. The angle was not scored, and the height and the barrier are unchecked. Three pairs that were found later, on Y₂O₃ and BaTiO₃, were missed by 0.4 to 0.6 J/m², and leave those figures nearly as they are. Only 16 of the listed crystals were compared, so the rest are unchecked, as are films of Sb, Bi and compounds.", "properties": {"work of adhesion": {"bar": "missed, with an error in a change of 0.73 J/m² where at most 0.45 was allowed, and 73% of signs right where 80% were needed", "least_change_taken_as_resolved": "0.8 J/m²"}}, "failed": {"a work of adhesion's change between two substrates": "an error in a change of 0.68 J/m², against a bar of 0.45 and 0.60 for predicting no change"}}, "work_of_adhesion_J_per_m2": 1.35, "work_to_part_J_per_m2": 1.35, "work_to_part_before_sides_relax_J_per_m2": 1.82, "work_to_part_by_PET_MAD_J_per_m2": 0.84, "given_back_as_sides_relax_J_per_m2": {"film": 0.24, "ceramic": 0.22}, "contact_angle_degrees": 111, "metal_surface_energy_J_per_m2": 2.1, "ceramic_surface_energy_mean_of_both_faces_J_per_m2": 1.63, "first_layer_above_highest_ceramic_atom_angstrom": 2.3, "first_layer_to_nearest_ceramic_atom": {"Pt–O": {"least_angstrom": 2.1, "mean_angstrom": 2.89, "film_atoms": 16, "film_atoms_near_the_least": 4, "near_means_within_angstrom": 0.35}, "Pt–Th": {"least_angstrom": 2.85, "mean_angstrom": 3.3, "film_atoms": 16, "film_atoms_near_the_least": 5, "near_means_within_angstrom": 0.35}}, "in_the_top_angstrom_of_a_cell_of_the_bare_face": "2 O and 1 Th", "area_angstrom2": 110.4, "film_principal_strains": [0.0271, 0.0063], "angle_as_laid_between_film_shortest_in_plane_bond_and_face_shortest_repeat_degrees": 29.5, "k_mesh": [5, 2, 1], "electron_barrier_with_HSE06_edges_eV": 3.85, "ceramic_HSE06_gap_on_its_mesh_eV": 6.26, "barrier_range_over_the_middle_atoms_eV": 0.37, "barrier_definition": "The bulk's HSE06 conduction edge, lined up on the electrostatic potential at the slab's middle atoms, less the slab's r²SCAN+rVV10 Fermi level. The range is the span of those atoms' line-ups. That span is between single sites of a thin, relaxed slab, and isn't the mean's error. In 173 test designs the innermost atoms alone moved the mean by at most about 0.25 eV.", "bulk_HSE06_and_r2SCAN_edges_seconds_on_16_CPUs": 8, "structure_relaxed_by_PET_MAD": {"cell_angstrom": [[0.0, 5.587, 0.0], [-19.753, 0.0, 0.0], [0.0, 0.0, 28.221]], "elements": ["O", "O", "O", "O", "O", "Th", "Th", "Th", "Th", "Th", "O", "O", "O", "O", "O", "O", "O", "O", "O", "O", "Th", "Th", "Th", "Th", "Th", "O", "O", "O", "O", "O", "O", "O", "O", "O", "O", "Th", "Th", "Th", "Th", "Th", "O", "O", "O", "O", "O", "O", "O", "O", "O", "O", "Th", "Th", "Th", "Th", "Th", "O", "O", "O", "O", "O", "O", "O", "O", "O", "O", "Th", "Th", "Th", "Th", "Th", "O", "O", "O", "O", "O", "Pt", "Pt", "Pt", "Pt", "Pt", "Pt", "Pt", "Pt", "Pt", "Pt", "Pt", "Pt", "Pt", "Pt", "Pt", "Pt", "Pt", "Pt", "Pt", "Pt", "Pt", "Pt", "Pt", "Pt", "Pt", "Pt", "Pt", "Pt", "Pt", "Pt", "Pt", "Pt", "Pt", "Pt", "Pt", "Pt", "Pt", "Pt", "Pt", "Pt", "Pt", "Pt", "Pt", "Pt", "Pt", "Pt", "Pt", "Pt", "Pt", "Pt", "Pt", "Pt", "Pt", "Pt", "Pt", "Pt", "Pt", "Pt", "Pt", "Pt", "Pt", "Pt", "Pt", "Pt"], "positions_angstrom": [[-13.827, 4.272, 5.5], [-9.876, 4.272, 5.5], [-5.926, 4.272, 5.5], [-1.975, 4.272, 5.5], [-17.777, 4.272, 5.5], [-15.801, 0.001, 5.588], [-11.851, 0.001, 5.588], [-7.9, 0.001, 5.588], [-3.95, 0.001, 5.588], [-19.752, 0.001, 5.588], [-13.827, 1.316, 5.5], [-9.876, 1.316, 5.5], [-5.926, 1.316, 5.5], [-1.975, 1.316, 5.5], [-17.777, 1.316, 5.5], [-15.802, 1.381, 7.403], [-11.851, 1.381, 7.403], [-7.901, 1.381, 7.403], [-3.95, 1.381, 7.403], [-19.752, 1.381, 7.403], [-13.826, 2.794, 7.338], [-9.876, 2.794, 7.338], [-5.925, 2.794, 7.338], [-1.975, 2.794, 7.338], [-17.777, 2.794, 7.338], [-15.802, 4.206, 7.403], [-11.851, 4.206, 7.403], [-7.901, 4.206, 7.403], [-3.95, 4.206, 7.403], [-19.752, 4.206, 7.403], [-13.827, 4.19, 9.384], [-9.876, 4.19, 9.384], [-5.926, 4.19, 9.384], [-1.975, 4.19, 9.384], [-17.777, 4.19, 9.384], [-15.802, 0.0, 9.384], [-11.852, 0.0, 9.384], [-7.901, 0.0, 9.384], [-3.95, 0.0, 9.384], [0.0, 0.0, 9.384], [-13.827, 1.397, 9.384], [-9.876, 1.397, 9.384], [-5.926, 1.397, 9.384], [-1.975, 1.397, 9.384], [-17.777, 1.397, 9.384], [-15.746, 1.4, 11.366], [-11.9, 1.396, 11.364], [-7.914, 1.401, 11.308], [-3.953, 1.386, 11.295], [-19.743, 1.407, 11.308], [-13.818, 2.81, 11.485], [-9.878, 2.799, 11.413], [-5.938, 2.732, 11.446], [-1.961, 2.734, 11.451], [-17.77, 2.802, 11.41], [-15.73, 4.218, 11.359], [-11.914, 4.215, 11.356], [-7.842, 4.204, 11.348], [-3.953, 4.175, 11.45], [-19.808, 4.209, 11.347], [-13.81, 4.283, 13.471], [-9.895, 4.273, 13.154], [-6.063, 3.994, 13.576], [-1.828, 3.983, 13.575], [-17.753, 4.272, 13.153], [-15.871, 0.029, 13.286], [-11.772, 0.026, 13.299], [-7.954, -0.014, 13.255], [-3.957, -0.037, 13.288], [-19.697, -0.009, 13.253], [-13.806, 1.436, 13.465], [-9.857, 1.353, 13.186], [-5.903, 1.108, 13.073], [-2.002, 1.099, 13.073], [-17.791, 1.348, 13.172], [-11.241, 6.502, 16.083], [-28.599, 5.053, 16.083], [-16.511, 6.481, 16.07], [-13.874, 4.23, 15.599], [-11.231, 9.244, 16.009], [-28.586, 7.872, 15.95], [-21.306, 6.47, 15.985], [-18.876, 5.065, 16.059], [-16.503, 9.24, 16.008], [-13.877, 7.072, 15.596], [-26.176, 6.47, 15.978], [-23.739, 5.039, 16.079], [-21.357, 9.229, 15.651], [-18.904, 7.885, 15.964], [-26.126, 9.224, 15.648], [-23.746, 7.838, 15.932], [-12.302, 7.891, 18.169], [-29.467, 6.504, 18.292], [-17.166, 7.911, 18.29], [-14.655, 6.513, 18.102], [-12.291, 5.08, 18.165], [-29.518, 9.281, 18.287], [-22.111, 7.949, 18.17], [-19.654, 6.508, 18.258], [-17.146, 5.098, 18.292], [-14.678, 9.302, 18.086], [-26.99, 7.965, 18.148], [-24.535, 6.515, 18.263], [-22.088, 5.115, 18.247], [-19.705, 9.277, 18.219], [-26.972, 5.128, 18.24], [-24.584, 9.28, 18.245], [-13.052, 9.312, 20.455], [-10.583, 7.915, 20.455], [-17.99, 9.312, 20.455], [-15.521, 7.915, 20.455], [-13.052, 6.518, 20.455], [-10.583, 5.122, 20.455], [-22.928, 9.312, 20.455], [-20.459, 7.915, 20.455], [-17.99, 6.518, 20.455], [-15.521, 5.122, 20.455], [-27.866, 9.312, 20.455], [-25.397, 7.915, 20.455], [-22.928, 6.518, 20.455], [-20.459, 5.122, 20.455], [-27.866, 6.518, 20.455], [-25.397, 5.122, 20.455], [-11.406, 6.518, 22.721], [-28.689, 5.122, 22.721], [-16.344, 6.518, 22.721], [-13.875, 5.122, 22.721], [-11.406, 9.312, 22.721], [-28.689, 7.915, 22.721], [-21.282, 6.518, 22.721], [-18.813, 5.122, 22.721], [-16.344, 9.312, 22.721], [-13.875, 7.915, 22.721], [-26.22, 6.518, 22.721], [-23.751, 5.122, 22.721], [-21.282, 9.312, 22.721], [-18.813, 7.915, 22.721], [-26.22, 9.312, 22.721], [-23.751, 7.915, 22.721]]}, "structure_relaxed_by_DFT": {"cell_angstrom": [[0.0, 5.587, 0.0], [-19.753, 0.0, 0.0], [0.0, 0.0, 28.221]], "elements": ["O", "O", "O", "O", "O", "Th", "Th", "Th", "Th", "Th", "O", "O", "O", "O", "O", "O", "O", "O", "O", "O", "Th", "Th", "Th", "Th", "Th", "O", "O", "O", "O", "O", "O", "O", "O", "O", "O", "Th", "Th", "Th", "Th", "Th", "O", "O", "O", "O", "O", "O", "O", "O", "O", "O", "Th", "Th", "Th", "Th", "Th", "O", "O", "O", "O", "O", "O", "O", "O", "O", "O", "Th", "Th", "Th", "Th", "Th", "O", "O", "O", "O", "O", "Pt", "Pt", "Pt", "Pt", "Pt", "Pt", "Pt", "Pt", "Pt", "Pt", "Pt", "Pt", "Pt", "Pt", "Pt", "Pt", "Pt", "Pt", "Pt", "Pt", "Pt", "Pt", "Pt", "Pt", "Pt", "Pt", "Pt", "Pt", "Pt", "Pt", "Pt", "Pt", "Pt", "Pt", "Pt", "Pt", "Pt", "Pt", "Pt", "Pt", "Pt", "Pt", "Pt", "Pt", "Pt", "Pt", "Pt", "Pt", "Pt", "Pt", "Pt", "Pt", "Pt", "Pt", "Pt", "Pt", "Pt", "Pt", "Pt", "Pt", "Pt", "Pt", "Pt", "Pt"], "positions_angstrom": [[-13.827, 4.272, 5.5], [-9.876, 4.272, 5.5], [-5.926, 4.272, 5.5], [-1.975, 4.272, 5.5], [-17.777, 4.272, 5.5], [-15.801, 0.001, 5.588], [-11.851, 0.001, 5.588], [-7.9, 0.001, 5.588], [-3.95, 0.001, 5.588], [-19.752, 0.001, 5.588], [-13.827, 1.316, 5.5], [-9.876, 1.316, 5.5], [-5.926, 1.316, 5.5], [-1.975, 1.316, 5.5], [-17.777, 1.316, 5.5], [-15.802, 1.381, 7.403], [-11.851, 1.381, 7.403], [-7.901, 1.381, 7.403], [-3.95, 1.381, 7.403], [-19.752, 1.381, 7.403], [-13.826, 2.794, 7.338], [-9.876, 2.794, 7.338], [-5.925, 2.794, 7.338], [-1.975, 2.794, 7.338], [-17.777, 2.794, 7.338], [-15.802, 4.206, 7.403], [-11.851, 4.206, 7.403], [-7.901, 4.206, 7.403], [-3.95, 4.206, 7.403], [-19.752, 4.206, 7.403], [-13.827, 4.19, 9.384], [-9.876, 4.19, 9.384], [-5.926, 4.19, 9.384], [-1.975, 4.19, 9.384], [-17.777, 4.19, 9.384], [-15.802, 0.0, 9.384], [-11.852, 0.0, 9.384], [-7.901, 0.0, 9.384], [-3.95, 0.0, 9.384], [0.0, 0.0, 9.384], [-13.827, 1.397, 9.384], [-9.876, 1.397, 9.384], [-5.926, 1.397, 9.384], [-1.975, 1.397, 9.384], [-17.777, 1.397, 9.384], [-15.755, 1.387, 11.358], [-11.889, 1.385, 11.361], [-7.899, 1.409, 11.321], [-3.94, 1.39, 11.347], [-19.76, 1.403, 11.33], [-13.814, 2.784, 11.388], [-9.883, 2.791, 11.376], [-5.942, 2.749, 11.404], [-1.965, 2.748, 11.411], [-17.766, 2.786, 11.377], [-15.75, 4.189, 11.353], [-11.898, 4.194, 11.353], [-7.836, 4.195, 11.357], [-3.954, 4.187, 11.456], [-19.81, 4.19, 11.366], [-13.797, 4.168, 13.396], [-9.88, 4.265, 13.159], [-6.044, 4.096, 13.579], [-1.892, 4.102, 13.565], [-17.753, 4.246, 13.181], [-15.866, -0.015, 13.224], [-11.772, -0.011, 13.249], [-7.968, 0.0, 13.212], [-3.956, 0.007, 13.263], [-19.684, -0.008, 13.217], [-13.804, 1.32, 13.405], [-9.875, 1.334, 13.189], [-5.922, 1.211, 13.174], [-1.972, 1.219, 13.217], [-17.765, 1.31, 13.172], [-11.317, 6.777, 16.035], [-28.673, 5.315, 16.053], [-16.619, 6.735, 16.017], [-13.986, 4.007, 15.478], [-11.322, 9.522, 16.0], [-28.662, 8.118, 15.914], [-21.409, 6.726, 15.86], [-18.963, 5.306, 16.057], [-16.625, 9.493, 15.971], [-13.985, 6.859, 15.524], [-26.241, 6.736, 15.888], [-23.812, 5.301, 16.093], [-21.439, 9.484, 15.676], [-18.994, 8.105, 15.92], [-26.174, 9.488, 15.675], [-23.815, 8.083, 15.935], [-12.36, 8.135, 18.128], [-29.548, 6.726, 18.232], [-17.249, 8.122, 18.241], [-14.711, 6.73, 18.019], [-12.338, 5.332, 18.109], [-29.573, 9.493, 18.226], [-22.164, 8.139, 18.128], [-19.735, 6.726, 18.198], [-17.201, 5.311, 18.236], [-14.709, 9.52, 17.986], [-27.069, 8.143, 18.114], [-24.63, 6.728, 18.214], [-22.12, 5.315, 18.17], [-19.762, 9.482, 18.168], [-27.03, 5.311, 18.154], [-24.657, 9.481, 18.194], [-13.112, 9.505, 20.372], [-10.643, 8.108, 20.372], [-18.05, 9.505, 20.372], [-15.581, 8.108, 20.372], [-13.112, 6.712, 20.372], [-10.643, 5.315, 20.372], [-22.988, 9.505, 20.372], [-20.519, 8.108, 20.372], [-18.05, 6.712, 20.372], [-15.581, 5.315, 20.372], [-27.926, 9.505, 20.372], [-25.457, 8.108, 20.372], [-22.988, 6.712, 20.372], [-20.519, 5.315, 20.372], [-27.926, 6.712, 20.372], [-25.457, 5.315, 20.372], [-11.466, 6.712, 22.638], [-28.749, 5.315, 22.638], [-16.404, 6.712, 22.638], [-13.935, 5.315, 22.638], [-11.466, 9.505, 22.638], [-28.749, 8.108, 22.638], [-21.342, 6.712, 22.638], [-18.873, 5.315, 22.638], [-16.404, 9.505, 22.638], [-13.935, 8.108, 22.638], [-26.28, 6.712, 22.638], [-23.811, 5.315, 22.638], [-21.342, 9.505, 22.638], [-18.873, 8.108, 22.638], [-26.28, 9.505, 22.638], [-23.811, 8.108, 22.638]]}, "notes_on_the_results": {"warnings": ["The ceramic's top, from which the height is taken, is at its highest O, and 0.30 Å above the bare face's. Of the atoms in its outer 1 Å, 4 of 10 O have risen by 0.12 to 0.30 Å and 2 of 10 O have sunk by 0.10 to 0.12 Å. The rest have kept their heights within 0.1 Å.", "Relaxed from where they part, the two sides would give 1.47 J/m². The work to part is less, since a side lies lower when it's relaxed as it was first made."]}, "run_times": ["search of a film's placings with PET-MAD (139 atoms): 132 s on 16 vCPUs (AMD EPYC).", "r²SCAN+rVV10 relaxation of a slab, 5 runs (64 to 139 atoms): 148 to 1,425 s each on 16 vCPUs (Intel Xeon).", "r²SCAN+rVV10 levels of a slab (139 atoms): 217 s on 16 vCPUs (Intel Xeon)."]}